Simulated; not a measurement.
{"formula": "Bi2(SO4)3", "space_group": "R-3c", "property": "electronic permittivity and Born charges", "method": {"name": "HSE06 perturbation theory, with the ions held, on the structure from r²SCAN", "program": "dft", "known_error": "In our tests of HSE06 on 19 crystals without moments, the electronic permittivity was typically 2% from the measured one, and at worst 35% too low."}, "notes": ["The indices and the reflectance, at normal incidence, hold well below the gap and above the vibrations, and the polarisability is by Clausius and Mossotti's relation. A single permittivity is a mean over directions, and the single index and the reflectance follow from the mean electronic permittivity. The principal indices are listed lowest first, and the birefringence is their spread.", "Tensors have x along a and y in the plane of a and b, and a Born tensor is that of the atom at its site's listed position, with a row for each direction of the field. An element's sites are numbered in the structure's order.", "The values leave out spin–orbit coupling.", "The remaining notes are on the crystal's structure and ground state.", "With spin–orbit coupling a gap in r²SCAN is usually too narrow, so it needn't be nearer the real one than the gap without."], "caution": "Some of these results are doubtful; see the notes after them.", "structure": {"cell": {"a": 9.343, "c": 23.494}, "sites": [["Bi", "12c", 0, 0, 0.1424], ["S", "18e", 0.3, 0, 0.25], ["O", "36f", -0.0016, 0.2104, 0.1982], ["O", "36f", 0.016, 0.2001, 0.9184]], "relaxed_in": "r²SCAN", "starting_structure": "a calculated one from the Alexandria database"}, "values": {"electronic_permittivity": 2.73, "refractive_index": 1.65, "principal_refractive_indices": [1.631, 1.662, 1.662], "birefringence": 0.031, "reflectance_below_the_gap": 0.06, "electronic_polarisability_Å3_per_formula_unit": 25.8, "electronic_permittivity_tensor": [[2.76, 0, 0], [0, 2.76, 0], [0, 0, 2.66]], "born_charges_e": [{"site": "Bi", "mean": 4.9, "tensor": [[4.97, 0.17, 0], [-0.17, 4.97, 0], [0, 0, 4.75]]}, {"site": "S", "mean": 4.45, "tensor": [[4.69, 0, 0], [0, 4.71, 0.27], [0, -1.47, 3.96]]}, {"site": "O1", "mean": -1.89, "tensor": [[-1.26, 0.55, 0.67], [0.65, -2.08, -1.35], [0.49, -1.3, -2.33]]}, {"site": "O2", "mean": -1.96, "tensor": [[-1.34, 0.96, 0.29], [1.14, -3.33, -0.66], [0.7, -1.17, -1.23]]}]}, "ground_state": {"method": "r²SCAN", "program": "dft", "energy_above_hull_meV_per_atom": 40, "magnetic_order": "none"}, "notes_on_the_results": {"notes": ["The structure's stability wasn't tested in HSE06. In r²SCAN a vibration at Γ is imaginary, at 45i cm⁻¹.", "The remaining notes are on the crystal's structure and ground state.", "The crystal lies 40 meV per atom above another structure of this formula, one from the Materials Project in space group C2/c.", "Without spin–orbit coupling, a wide gap in r²SCAN of an oxide of Bi is typically within about 10% of the measured edge of absorption."]}, "run_times": {"this_property": ["HSE06 single point (34 atoms, 9 k-points): 29 s on 16 vCPUs (Intel Xeon).", "HSE06 DFPT permittivity and Born charges with their ground state (34 atoms, 9 k-points, further k-points of its own for the field's response): 56 s on 32 vCPUs (AMD EPYC).", "Together these used 38 vCPU-minutes."]}}